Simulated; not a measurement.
{"formula": "LaCuGe", "space_group": "P-6m2", "property": "plasma frequency and Fermi velocity", "method": {"name": "r²SCAN", "program": "The DFT code and BoltzTraP2 26.3.1", "known_error": "In our tests on 28 metals, its plasma frequencies missed the measured ones by 13% in the median and were mostly too high, most of all in the magnets Fe and FeSn, at 1.7 and 2.6 times the measured."}, "notes": ["BoltzTraP2 interpolated the bands from 270 irreducible k-points. The sums over the Fermi surface are at 300 K, without spin–orbit coupling. The plasma frequency is Drude's, unscreened. All electrons are taken to have one mean free path λ, which isn't calculated. Correlations that make electrons heavier are left out."], "caution": "The crystal's structure or ground state is in some doubt; see the notes after the results.", "values": {"plasma_frequency_eV": 2.42, "rms_fermi_velocity_1e5_m_per_s": 3.31, "resistivity_times_mean_free_path_1e-16_ohm_m2": 34.0, "lowest_plasma_frequency_eV": 1.76, "highest_plasma_frequency_eV": 2.69, "resistivity_times_mean_free_path_along_best_axis_1e-16_ohm_m2": 31.0, "resistivity_times_mean_free_path_along_worst_axis_1e-16_ohm_m2": 41.9}, "structure": {"cell": {"a": 4.239, "c": 4.249}, "sites": [["La", "1a", 0, 0, 0], ["Cu", "1d", "1/3", "2/3", 0.5], ["Ge", "1f", "2/3", "1/3", 0.5]], "relaxed_in": "r²SCAN", "starting_structure": "a calculated one from the Materials Project"}, "ground_state": {"method": "r²SCAN", "program": "dft", "energy_above_hull_meV_per_atom": 23, "magnetic_order": "none"}, "notes_on_the_results": {"notes": ["The plasma frequency is 2.69 eV in the ab plane and 1.76 along c, with a root mean square of 2.42. On their own k-mesh, these sums have 0.45 states per eV and atom at the Fermi level.", "The resistivity times λ is 31.0 × 10⁻¹⁶ Ω m² in the ab plane and 41.9 along c, with a harmonic mean of 34.0.", "The remaining notes are on the crystal's structure and ground state.", "The crystal lies 23 meV per atom above another structure of this formula, one built by analogy with a form of CeCuGe, in space group P6_3/mmc."]}, "run_times": {"this_property": ["r²SCAN single point with band energies, 3 runs (3 atoms, 9×9×9 k-mesh): from 8 s (bands at 96 k-points) to 17 s (bands at 320 k-points) on 4 vCPUs, summing to 35 s.", "BoltzTraP2, band interpolation and Boltzmann transport, 2 runs (3 atoms, 4 bands): 6 s (96 irreducible k-points) and 6 s (270 irreducible k-points) on 4 vCPUs.", "Together these used 3.1 vCPU-minutes."]}}